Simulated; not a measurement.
{"formula": "Sc2Pt6B", "space_group": "R-3m", "property": "Bader charges", "method": {"name": "r²SCAN, with Bader's analysis of the density", "program": "our DFT code", "known_error": "In our tests on over 100 crystals, our DFT code's and VASP's mean charges of an element differed by 0.01 e in the median, and by about 0.3 e at most, in perchlorates, where our DFT code's match a calculation with all the electrons."}, "notes": ["A Bader charge is not an oxidation state: in a salt it's usually smaller, and in an alloy it also counts how the atoms share the space.", "Our own script averages the atoms' charges, and gives any maximum of the density on a bond between two like atoms of a non-metal or metalloid to those atoms.", "Electrons between the atoms, as in an electride, count as an atom's unless the density has a maximum there.", "The values leave out spin–orbit coupling."], "structure": {"cell": {"a": 5.669, "c": 14.771}, "sites": [["Sc", "6c", 0, 0, 0.2541], ["Pt", "18h", 0.1641, 0.8359, 0.5784], ["B", "3a", 0, 0, 0]], "relaxed_in": "r²SCAN", "starting_structure": "a calculated one from the Alexandria database"}, "values": {"mean_charges_e": {"Sc": 1.77, "Pt": -0.66, "B": 0.45}, "mean_basin_volumes_Å3": {"Sc": 9.7, "Pt": 18.8, "B": 5.1}}, "ground_state": {"method": "r²SCAN", "program": "our DFT code", "energy_above_hull_meV_per_atom": 34, "magnetic_order": "none"}, "run_times": {"this_property": ["Our DFT code, r²SCAN single point with Bader charges (9 atoms, 9×9×9 k-mesh): 35 s on 4 vCPUs (AMD EPYC)."]}}